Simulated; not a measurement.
{"series": "HCOOH* + I* → HCOO* + HI*, on the clean faces of conductors", "what_changes": "the face", "about": "These values are gathered from the members' own records, and the series may have further members that aren't given here. A pair of members is compared in the methods that have both. The methods disagree on it if two put it in opposite orders, each by more than any stated margin, and it's otherwise too close to tell if one is within that margin. Signs are counted likewise. A percentage is null where the mean size is within the margin. Agreement between methods doesn't show that they're right.", "quantities": [{"quantity": "the reaction's energy, in eV", "methods_and_checks": ["Plane-wave PAW DFT. rev-vdW-DF2 made the structures and vibrations, from starts that learned potentials proposed, and r²SCAN+rVV10, optB88-vdW and RPBE are single points on those structures. optB88-vdW is close kin to rev-vdW-DF2, so their agreement shows little, and RPBE has no dispersion, so it binds large fragments too weakly. A star marks what is adsorbed. Each fragment is alone in its cell on a clean face, where a film that grows is crowded and rough. Energies are electronic, with no zero-point energy unless they say so. Against 9 binding energies of H, O and small molecules on Ru, Rh and Ir, derived from measurements, the mean absolute error was 0.33 eV (29% of the mean size) in rev-vdW-DF2, 0.49 (43%) in r²SCAN+rVV10, 0.33 (29%) in optB88-vdW and 0.29 (25%) in RPBE. In rev-vdW-DF2, all of them were too strong. RPBE's error is mostly that of NH₃ and two alkanes, which it binds too weakly or not at all. In rev-vdW-DF2, 7 differences between them of over 0.2 eV (0.61 on average) were 25% off, and 100% had the right sign. So rev-vdW-DF2 missed our pass mark (0.2 eV and 25%, with differences under 50% off and 85% right in sign). Trends between faces are barely tested. No measured case had a halogen, a precursor or a large ligand, or was on Mo or a compound."], "members": [{"member": "Cu(111)", "rev-vdW-DF2": 1.23, "r²SCAN+rVV10": 1.32, "optB88-vdW": 1.16, "RPBE": 1.28}, {"member": "Mo(110)", "rev-vdW-DF2": 1.3, "r²SCAN+rVV10": 1.43, "optB88-vdW": 1.32, "RPBE": 1.31}, {"member": "Mo(111)", "rev-vdW-DF2": 1.36, "r²SCAN+rVV10": 1.49, "optB88-vdW": 1.38, "RPBE": 1.37}, {"member": "Mo(321)", "rev-vdW-DF2": 1.07, "r²SCAN+rVV10": 1.26, "optB88-vdW": 0.99, "RPBE": 0.98}], "agreement": {"margin": 0.05, "all methods but RPBE": {"on_each_member's_sign": {"agree": 4, "disagree": 0}, "on_each_pair's_order": {"agree": 6, "disagree": 0}}, "all methods": {"on_each_member's_sign": {"agree": 4, "disagree": 0}, "on_each_pair's_order": {"agree": 5, "disagree": 0, "too_close_to_tell": 1}}, "r²SCAN+rVV10 against rev-vdW-DF2": {"on_each_member's_sign": {"agree": 4, "disagree": 0}, "on_each_pair's_order": {"agree": 6, "disagree": 0}, "mean_difference": 0.135, "mean_absolute_difference_as_percent_of_the_mean_size": 10.9, "mean_absolute_difference_in_changes_between_members_as_percent_of_their_mean_size": 31.9}, "optB88-vdW against rev-vdW-DF2": {"on_each_member's_sign": {"agree": 4, "disagree": 0}, "on_each_pair's_order": {"agree": 6, "disagree": 0}, "mean_difference": -0.0275, "mean_absolute_difference_as_percent_of_the_mean_size": 3.8, "mean_absolute_difference_in_changes_between_members_as_percent_of_their_mean_size": 41.5}, "RPBE against rev-vdW-DF2": {"on_each_member's_sign": {"agree": 4, "disagree": 0}, "on_each_pair's_order": {"agree": 5, "disagree": 0, "too_close_to_tell": 1}, "mean_difference": -0.005, "mean_absolute_difference_as_percent_of_the_mean_size": 3.2, "mean_absolute_difference_in_changes_between_members_as_percent_of_their_mean_size": 44.7}}}, {"quantity": "the barrier, as the rise from the reactants to the highest of them, the top and the products, in eV", "methods_and_checks": ["Plane-wave PAW DFT. rev-vdW-DF2 made the structures and vibrations, from starts that learned potentials proposed, and r²SCAN+rVV10, optB88-vdW and RPBE are single points on those structures. optB88-vdW is close kin to rev-vdW-DF2, so their agreement shows little, and RPBE has no dispersion, so it binds large fragments too weakly. A star marks what is adsorbed. Each fragment is alone in its cell on a clean face, where a film that grows is crowded and rough. Energies are electronic, with no zero-point energy unless they say so. Against 15 barriers of small molecules on Ru, Rh, Ir and NiAl, derived from measurements (three are those of functionals that match molecular beams, one of them RPBE), the mean absolute error was 0.41 eV (46% of the mean size) in rev-vdW-DF2, 0.50 (55%) in r²SCAN+rVV10, 0.35 (39%) in optB88-vdW and 0.16 (18%) in RPBE. On average rev-vdW-DF2 put the 7 from the gas 0.56 eV (77%) too low, the 5 splittings on the surface 0.29 eV (31%) too low and the 3 recombinations 0.28 eV (22%) too high. In rev-vdW-DF2, 29 differences between them of over 0.2 eV (0.87 on average) were 58% off, and 86% had the right sign. So rev-vdW-DF2 missed our pass mark (0.2 eV and 25%, with differences under 50% off and 85% right in sign). RPBE met it. Trends between faces are barely tested. No measured case had a halogen, a precursor or a large ligand, or was on Mo or a silicide."], "members": [{"member": "Cu(111)", "rev-vdW-DF2": 1.23, "r²SCAN+rVV10": 1.32, "optB88-vdW": 1.16, "RPBE": 1.28}, {"member": "Mo(110)", "rev-vdW-DF2": 1.3, "r²SCAN+rVV10": 1.43, "optB88-vdW": 1.33, "RPBE": 1.39}, {"member": "Mo(111)", "rev-vdW-DF2": 1.44, "r²SCAN+rVV10": 1.53, "optB88-vdW": 1.46, "RPBE": 1.56}, {"member": "Mo(321)", "rev-vdW-DF2": 1.25, "r²SCAN+rVV10": 1.45, "optB88-vdW": 1.14, "RPBE": 1.13}], "agreement": {"margin": 0.05, "all methods but RPBE": {"on_each_member's_sign": {"agree": 4, "disagree": 0}, "on_each_pair's_order": {"agree": 4, "disagree": 0, "too_close_to_tell": 2}}, "all methods": {"on_each_member's_sign": {"agree": 4, "disagree": 0}, "on_each_pair's_order": {"agree": 4, "disagree": 1, "too_close_to_tell": 1}}, "r²SCAN+rVV10 against rev-vdW-DF2": {"on_each_member's_sign": {"agree": 4, "disagree": 0}, "on_each_pair's_order": {"agree": 4, "disagree": 0, "too_close_to_tell": 2}, "mean_difference": 0.128, "mean_absolute_difference_as_percent_of_the_mean_size": 9.8, "mean_absolute_difference_in_changes_between_members_as_percent_of_their_mean_size": 54.4}, "optB88-vdW against rev-vdW-DF2": {"on_each_member's_sign": {"agree": 4, "disagree": 0}, "on_each_pair's_order": {"agree": 4, "disagree": 0, "too_close_to_tell": 2}, "mean_difference": -0.0325, "mean_absolute_difference_as_percent_of_the_mean_size": 4.4, "mean_absolute_difference_in_changes_between_members_as_percent_of_their_mean_size": 75.0}, "RPBE against rev-vdW-DF2": {"on_each_member's_sign": {"agree": 4, "disagree": 0}, "on_each_pair's_order": {"agree": 4, "disagree": 0, "too_close_to_tell": 2}, "mean_difference": 0.035, "mean_absolute_difference_as_percent_of_the_mean_size": 7.3, "mean_absolute_difference_in_changes_between_members_as_percent_of_their_mean_size": 111.8}}}]}